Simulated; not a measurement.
{"subject": "A step of wet etching: the Si–Ge bond of SiH(GeH₃)₂–GeH₃, attacked in water by water, helped by H₃PO₄, with 3 further water molecules", "context": "The cluster is a free molecule that stands for one site of SiGe, with no lattice to hold it. The etchant is met in hot phosphoric acid. Clusters and etchants are crossed systematically, so this needn't be a workable etch, and one step's rate isn't a film's etch rate.", "cluster_smiles": "[GeH3][SiH:1]([GeH3])[GeH3:2]", "etchant_smiles": "[OH2:3].OP(O)(O)=O", "numbered_atoms": "1 is the centre, 2 leaves it, and 3 or an atom like it attacks. Protons on N, O, S and halogens are free to move, so the names are of the starting forms.", "total_charge": 0, "method": {"search": "A learned potential (OrbMol-v2), with a correction for the solvent that we fitted to DFT, searched at random for the complexes, intermediates and saddles, with protons passing directly or by way of the other molecules. It kept only paths on which the named etchant breaks the named bond, though a water may bind the centre too, and which leave the cluster's other bonds whole. So an attack by another of the molecules, on another bond or on a capping group may be faster. Most of that search ran on a quicker network that we taught to copy the potential, which then refined the lowest. All structures are closed shells, so no path by way of radicals, or of the solid's own electrons and holes, was searched.", "structures_and_vibrations": "B3LYP-D4 in PySCF, in a C-PCM continuum of water with SMD's radii (but at least 2 Å for metals), then converged the lowest candidates, followed each saddle downhill to both its ends by relaxations in short steps, and gave the vibrations, by differences of its forces. Its basis is def2-SVP on H to F, and def2-TZVP on heavier atoms without the main groups' f functions, with diffuse functions on N, chalcogens and halogens. Every structure, vibration and energy here is from DFT or beyond. ", "energies": "Final energies are single points by PySCF, in the def2-TZVPD basis with density fitting, in SMD's continuum of water at 25 °C, with SMD18's radii for Br and I and at least 2 Å for each metal. Elements past Kr have def2's scalar-relativistic core potentials, and there is no other relativity, no spin–orbit coupling and no counterpoise correction. The second continuum is C-PCM, with 1.2 times the van der Waals radii (1.32 Å for H, and at least 2.4 Å for metals) and no surface tensions. The values in a vacuum are on the same structures. There most ions with two or more negative charges don't bind their last electrons, which only the basis holds in. CCSD(T) is a composite estimate of its basis limit in a vacuum, with ωB97M-V's solvation energy added: Hartree–Fock in quadruple zeta, MP2's correlation extrapolated from triple and quadruple zeta (both by PySCF), and Psi4's DLPNO-CCSD(T) less its local MP2 in triple zeta, with its normal cut-offs, but for a tight one on pairs and looser ones on triples. The bases are jun-cc-pV(n+d)Z for H, B to F and Al to Cl, cc-pwCVnZ for the d block, and aug-cc-pwCVnZ less its highest diffuse shell for the heavier p block, with core potentials from Cu on. The d block's outer cores and the heavier p block's d shells are correlated, and other cores are frozen. On 14 small reactions of ours, the local approximation was 0.014 eV (0.6% of their mean size) from canonical CCSD(T) on average, and at most 0.04 eV (3%), and bound every complex a little too weakly.", "charges_and_bond_orders": "Charges, Wiberg's bond orders (both in intrinsic atomic orbitals) and frontier levels are ωB97M-V's in SMD. Atoms are numbered by their lines in that point's own structure, and angles are in degrees.", "free_energies": "A free energy adds to each method's energy the zero-point and thermal terms of a rigid rotor and harmonic oscillator, with Grimme's free-rotor entropy for soft modes, at 1 mol/L. Each state is the lowest arrangement that was found for it, with no symmetry number or entropy of conformers, so values are for one bond. Changes of conformer and of hydrogen bonds, the moves of protons away from an intermediate's centre or within the reactants' and products' complexes, and a metal's uptake of water are all taken to be fast.", "barriers_and_rates": "The barrier is the largest rise in free energy along the path, from the separate reactants, their complex, or any intermediate that is reached before that rise's top. B3LYP-D4, with estimated thermal terms, judges which minima off the path are so reached. But where such a minimum seemed deep enough to raise the barrier, and its way in lay within about 30 kJ/mol of that top, ωB97M-V at 25 °C settles it for all methods. Every method's barrier is along the path that is lowest by ωB97M-V, which needn't be its own lowest. Rates are Eyring's, with no tunnelling or recrossing. The continuum is that of pure water at 25 °C at every temperature, which is a rough stand-in for a hot or concentrated bath, and its own entropy is counted in the energy. Bringing molecules together costs a gas's entropy here, so a barrier from the separate reactants probably grows too fast with temperature, by roughly 15 kJ/mol in 100 K, and these rates give no reliable activation energy."}, "known_errors": "These calculations missed their check against measurements, in every method. On 31 measured rates of molecules in water, ωB97M-V's barriers are 13 kJ/mol (17%) off on average, which is over a hundredfold in rate. It orders 49 of 53 clearly different pairs of molecules' rates rightly, but its differences are about as far off as the measured ones are large. Against 19 etch rates of Si, Ge and their compounds, each taken as one site's barrier, it's 27 kJ/mol (30%) off, and orders only 16 of 21 clear pairs rightly, so it doesn't predict selectivities. Its 22 activation energies are 30 kJ/mol (51%) too low on average. No molecule tested an oxidation, fluoride's attack on Si, or any bond of Si or Ge but Si–O, and nothing tested HfO₂, ZrO₂, a low-k film or any III–V compound but AlN. For bonds of Ge, ωB97M-V rightly makes SiGe slower than Si in TMAH, but with a barrier 40 kJ/mol (46%) too high. That of Ge in H₂O₂ is 57 (83%) too high, which wrongly makes it slower than Si there, though it really etches far faster. Water's own path also runs in such a bath, so a barrier above water's doesn't mean that this etchant slows the step. In our own tests, three new searches in place of the one, with an earlier and less thorough way of following them up, moved 102 barriers by 4 kJ/mol (6%) on average, 13 of them by over 10, and by at most 26. Converging and vibrating the structures again in a triple-zeta basis on every atom moved 21 smaller cases' barriers by 1.2 kJ/mol (1.4%) on average, and by at most 4. The forces leave out the grid's response. Adding it, on a finer grid, moved 34 structures' free energies by 0.3 kJ/mol on average (0.4% of a typical barrier), and by at most 3.", "separate_reactants": {"about": "The zero of every level is the cluster alone at 1 mol/L, and the etchant together with its waters at 1 mol/L, each in the continuum.", "cluster": {"centre": "Si2", "centre's_charge": 0.14, "centre's_neighbours": [{"atoms": "Si2–Ge4", "group": "GeH₃, which leaves", "length_ang": 2.39, "bond_order": 0.99, "charge": 0.24}, {"atoms": "Si2–Ge1", "group": "GeH₃", "length_ang": 2.39, "bond_order": 0.99, "charge": 0.24, "angle_from_the_leaving_atom": 110}, {"atoms": "Si2–Ge3", "group": "GeH₃", "length_ang": 2.391, "bond_order": 0.99, "charge": 0.24, "angle_from_the_leaving_atom": 110}, {"atoms": "Si2–H8", "group": "H", "length_ang": 1.49, "bond_order": 0.96, "charge": -0.1, "angle_from_the_leaving_atom": 109}], "highest_filled_eV": -9.488, "lowest_empty_eV": 1.269}, "etchant_with_its_waters": {"molecules": "H₃PO₄ + 4 H₂O", "highest_filled_eV": -11.133}}, "mechanism": "direct: no adduct of the new group was found to lie on the path", "lowest_path_found": [{"point": "the reactants' complex", "molecules": "H₃PO₄ + Ge₃SiH₁₀ + 4 H₂O", "free_energy_at_25_C_kJ_per_mol": {"ωB97M-V": 29.4, "PBE0-D3(BJ)": 30.0, "r²SCAN-D4": 31.7, "LC-ωPBE-D3(BJ)": 27.5, "ωB97M-V in C-PCM": 40.8}, "energy_without_thermal_terms_by_ωB97M-V_kJ_per_mol": -30.0, "centre": "Si2", "centre's_charge": 0.13, "centre's_neighbours": [{"atoms": "Si2–Ge4", "group": "GeH₃, which leaves", "length_ang": 2.393, "bond_order": 0.99, "charge": 0.24}, {"atoms": "Si2–Ge1", "group": "GeH₃", "length_ang": 2.396, "bond_order": 0.99, "charge": 0.26, "angle_from_the_leaving_atom": 113}, {"atoms": "Si2–Ge3", "group": "GeH₃", "length_ang": 2.395, "bond_order": 0.99, "charge": 0.25, "angle_from_the_leaving_atom": 110}, {"atoms": "Si2–H17", "group": "H", "length_ang": 1.492, "bond_order": 0.96, "charge": -0.11, "angle_from_the_leaving_atom": 107}]}, {"point": "saddle 1", "what": "Between the two ends of its descents, Si2–O13 forms, Si2–Ge4 breaks, H28 moves from O9 to O5 and H34 moves from O13 to O10.", "unstable_mode_per_cm": "68i", "that_mode_mostly_changes": ["Si2–Ge4"], "free_energy_at_25_C_kJ_per_mol": {"ωB97M-V": 132.7, "PBE0-D3(BJ)": 133.8, "r²SCAN-D4": 130.8, "LC-ωPBE-D3(BJ)": 144.1, "ωB97M-V in C-PCM": 139.5}, "energy_without_thermal_terms_by_ωB97M-V_kJ_per_mol": 81.7, "centre": "Si2", "centre's_charge": 0.65, "centre's_neighbours": [{"atoms": "Si2–Ge4", "group": "GeH₃, which leaves", "length_ang": 3.21, "bond_order": 0.24, "charge": -0.33}, {"atoms": "Si2–Ge1", "group": "GeH₃", "length_ang": 2.388, "bond_order": 0.96, "charge": 0.19, "angle_from_the_leaving_atom": 79}, {"atoms": "Si2–Ge3", "group": "GeH₃", "length_ang": 2.388, "bond_order": 0.96, "charge": 0.21, "angle_from_the_leaving_atom": 78}, {"atoms": "Si2–O13", "group": "OH", "length_ang": 1.744, "bond_order": 0.59, "charge": -0.86, "hydrogen_bonds_accepted": 1, "angle_from_the_leaving_atom": 175}, {"atoms": "Si2–H17", "group": "H", "length_ang": 1.474, "bond_order": 0.92, "charge": -0.14, "angle_from_the_leaving_atom": 78}], "other_changing_bonds": [{"atoms": "O5–H28", "length_ang": 1.071, "bond_order": 0.56}, {"atoms": "O9–H28", "length_ang": 1.393, "bond_order": 0.26}, {"atoms": "O10–H34", "length_ang": 1.027, "bond_order": 0.65}, {"atoms": "O13–H34", "length_ang": 1.538, "bond_order": 0.18}]}, {"point": "intermediate 1", "what": "an intermediate with the bond broken and a new group on the centre", "molecules": "H₃PO₄ + Ge₂SiH₈O + GeH₃⁻ + H₃O⁺ + 2 H₂O", "free_energy_at_25_C_kJ_per_mol": {"ωB97M-V": 123.2, "PBE0-D3(BJ)": 119.6, "r²SCAN-D4": 114.7, "LC-ωPBE-D3(BJ)": 136.4, "ωB97M-V in C-PCM": 138.6}, "energy_without_thermal_terms_by_ωB97M-V_kJ_per_mol": 68.1, "centre": "Si2", "centre's_charge": 0.74, "centre's_neighbours": [{"atoms": "Si2–Ge4", "group": "GeH₃, which leaves", "length_ang": 5.011, "bond_order": 0, "charge": -0.27}, {"atoms": "Si2–Ge1", "group": "GeH₃", "length_ang": 2.395, "bond_order": 0.97, "charge": 0.21, "angle_from_the_leaving_atom": 107}, {"atoms": "Si2–Ge3", "group": "GeH₃", "length_ang": 2.394, "bond_order": 0.96, "charge": 0.19, "angle_from_the_leaving_atom": 57}, {"atoms": "Si2–O12", "group": "OH", "length_ang": 1.679, "bond_order": 0.72, "charge": -0.86, "hydrogen_bonds_accepted": 1, "angle_from_the_leaving_atom": 59}, {"atoms": "Si2–H17", "group": "H", "length_ang": 1.49, "bond_order": 0.91, "charge": -0.15, "angle_from_the_leaving_atom": 143}]}, {"point": "saddle 2", "what": "Between the two ends of its descents, H25 moves from O5 to O10, H26 moves from O6 to O13 and H34 moves from O13 to Ge4.", "unstable_mode_per_cm": "1172i", "that_mode_mostly_changes": ["O13–H34", "Ge4–H34"], "free_energy_at_25_C_kJ_per_mol": {"ωB97M-V": 128.2, "PBE0-D3(BJ)": 118.2, "r²SCAN-D4": 105.6, "LC-ωPBE-D3(BJ)": 135.4, "ωB97M-V in C-PCM": 136.9}, "energy_without_thermal_terms_by_ωB97M-V_kJ_per_mol": 87.4, "centre": "Si2", "centre's_charge": 0.74, "centre's_neighbours": [{"atoms": "Si2–Ge4", "group": "GeH₃, which leaves", "length_ang": 4.199, "bond_order": 0, "charge": -0.11}, {"atoms": "Si2–Ge1", "group": "GeH₃", "length_ang": 2.393, "bond_order": 0.97, "charge": 0.2, "angle_from_the_leaving_atom": 141}, {"atoms": "Si2–Ge3", "group": "GeH₃", "length_ang": 2.397, "bond_order": 0.95, "charge": 0.18, "angle_from_the_leaving_atom": 77}, {"atoms": "Si2–O13", "group": "OH", "length_ang": 1.662, "bond_order": 0.76, "charge": -0.9, "hydrogen_bonds_accepted": 2, "angle_from_the_leaving_atom": 39}, {"atoms": "Si2–H17", "group": "H", "length_ang": 1.491, "bond_order": 0.9, "charge": -0.16, "angle_from_the_leaving_atom": 104}], "other_changing_bonds": [{"atoms": "Ge4–H34", "length_ang": 1.871, "bond_order": 0.52}, {"atoms": "O5–H25", "length_ang": 1.044, "bond_order": 0.61}, {"atoms": "O6–H26", "length_ang": 1.036, "bond_order": 0.63}, {"atoms": "O10–H25", "length_ang": 1.475, "bond_order": 0.21}, {"atoms": "O13–H26", "length_ang": 1.503, "bond_order": 0.2}, {"atoms": "O13–H34", "length_ang": 1.224, "bond_order": 0.4}], "other_imaginary_modes_counted_as_real_per_cm": ["15i"]}, {"point": "the products' complex", "molecules": "H₃PO₄ + Ge₂SiH₈O + GeH₄ + 3 H₂O", "free_energy_at_25_C_kJ_per_mol": {"ωB97M-V": -6.2, "PBE0-D3(BJ)": 6.6, "r²SCAN-D4": -0.6, "LC-ωPBE-D3(BJ)": -2.6, "ωB97M-V in C-PCM": 8.9}, "energy_without_thermal_terms_by_ωB97M-V_kJ_per_mol": -59.7, "centre": "Si2", "centre's_charge": 0.73, "centre's_neighbours": [{"atoms": "Si2–Ge4", "group": "GeH₄, which leaves", "length_ang": 4.278, "bond_order": 0, "charge": 0.38}, {"atoms": "Si2–Ge1", "group": "GeH₃", "length_ang": 2.393, "bond_order": 0.97, "charge": 0.2}, {"atoms": "Si2–Ge3", "group": "GeH₃", "length_ang": 2.388, "bond_order": 0.97, "charge": 0.22}, {"atoms": "Si2–O12", "group": "OH", "length_ang": 1.683, "bond_order": 0.71, "charge": -0.85, "hydrogen_bonds_accepted": 2}, {"atoms": "Si2–H17", "group": "H", "length_ang": 1.487, "bond_order": 0.91, "charge": -0.15}]}], "barrier": {"at_25_C_kJ_per_mol": {"ωB97M-V": 132.7, "PBE0-D3(BJ)": 133.8, "r²SCAN-D4": 130.8, "LC-ωPBE-D3(BJ)": 144.1, "ωB97M-V in C-PCM": 139.5}, "range_over_the_methods_kJ_per_mol": 13.3, "that_range_as_percent_of_ωB97M-V's_barrier": 10, "by_ωB97M-V_it_runs": "from the separate reactants to saddle 1", "its_parts_by_ωB97M-V_kJ_per_mol": {"energy_in_a_vacuum": 103.6, "the_continuum": -21.9, "zero_point_energy": -4.2, "thermal_enthalpy": 0.8, "minus_T_times_entropy": 54.4}, "the_same_rise_by_the_structures'_B3LYP-D4_kJ_per_mol": 145.9}, "rates": [{"celsius": 25, "barrier_by_ωB97M-V_kJ_per_mol": 132.7, "log10_of_the_rate_per_second_with_1_mol_per_L_of_etchant": {"ωB97M-V": -10.4, "PBE0-D3(BJ)": -10.6, "r²SCAN-D4": -10.1, "LC-ωPBE-D3(BJ)": -12.5, "ωB97M-V in C-PCM": -11.6}, "log10_of_the_dilute_rate_constant_from_the_separate_reactants_by_ωB97M-V_L_per_mol_s": -10.4}, {"celsius": 80, "barrier_by_ωB97M-V_kJ_per_mol": 143.4, "log10_of_the_rate_per_second_with_1_mol_per_L_of_etchant": {"ωB97M-V": -8.3, "PBE0-D3(BJ)": -8.5, "r²SCAN-D4": -8.1, "LC-ωPBE-D3(BJ)": -10.0, "ωB97M-V in C-PCM": -9.4}}, {"celsius": 160, "barrier_by_ωB97M-V_kJ_per_mol": 159.1, "log10_of_the_rate_per_second_with_1_mol_per_L_of_etchant": {"ωB97M-V": -6.2, "PBE0-D3(BJ)": -6.4, "r²SCAN-D4": -6.0, "LC-ωPBE-D3(BJ)": -7.6, "ωB97M-V in C-PCM": -7.1}}], "net_reaction": {"about": "That bond's reaction with the neutral reagent, between separate molecules in the continuum with no explicit water, each at 1 mol/L but for water, which is pure. Against eight measured equilibria, ωB97M-V's net reactions are 28 kJ/mol (109%) too favourable for the four in which HF replaces a borate's OH, and 6 (47%) off on average for the rest.", "smiles": "O + [GeH3][SiH]([GeH3])[GeH3] >> O[SiH]([GeH3])[GeH3] + [GeH4]", "free_energy_at_25_C_kJ_per_mol": {"ωB97M-V": -49.6, "PBE0-D3(BJ)": -32.9, "r²SCAN-D4": -45.8, "LC-ωPBE-D3(BJ)": -39.9, "CCSD(T)": -44.1, "ωB97M-V in C-PCM": -53.7}, "energy_without_thermal_terms_by_ωB97M-V_kJ_per_mol": -30.7}, "other_saddles_or_held_points": {"about": "These are the structures' own B3LYP-D4 energies, with no thermal terms, above the reactants' complex. None is on the paths above.", "list": [{"between": ["the products' complex", "an intermediate with the bond broken and a new group on the centre"], "is_a_saddle": true, "energy_kJ_per_mol": 116.0, "changing_bonds_ang": ["O–H 1.03", "O–H 1.27", "O–H 1.15"]}, {"between": ["intermediate 1", "an intermediate with the bond broken and a new group on the centre"], "is_a_saddle": true, "energy_kJ_per_mol": 119.9, "changing_bonds_ang": ["O–H 1.26", "O–H 1.15"]}, {"between": ["the reactants' complex", "an intermediate with the bond broken and a new group on the centre"], "is_a_saddle": false, "energy_kJ_per_mol": 135.2, "changing_bonds_ang": ["Si–Ge 3.90"]}]}, "starts_in_the_search": 8958, "series": ["Si–GeH₃, with H or GeH₃ on the centre, in which what changes is the number of GeH₃ groups on the centre", "SiH–GeH₃, with SiH₃ or GeH₃ on the centre, in which what changes is the number of GeH₃ groups on the centre", "MH with three M′H₃ groups, one of which leaves, in which what changes is the elements M and M′", "SiH(GeH₃)₂–GeH₃ with each etchant"], "structures_ang": {"the separate cluster": ["Ge -1.909 -0.690 0.993", "Si -0.333 0.466 -0.381", "Ge 1.278 1.575 0.994", "Ge 0.770 -1.084 -1.828", "H -2.629 0.277 1.957", "H -1.181 -1.755 1.840", "H -2.979 -1.405 0.141", "H -1.051 1.481 -1.202", "H 0.602 2.580 1.951", "H 2.040 0.540 1.848", "H 2.310 2.343 0.141", "H 1.814 -0.373 -2.716", "H 1.503 -2.151 -0.988", "H -0.236 -1.806 -2.750"], "the reactants' complex": ["Ge 1.449 -1.388 2.493", "Si 2.714 0.254 1.291", "Ge 3.284 -0.444 -0.928", "Ge 1.639 2.390 1.209", "O -1.770 1.023 1.440", "O -0.822 0.825 -2.222", "P -0.890 -0.522 -1.592", "O -2.341 -1.139 -1.623", "O -0.391 -0.555 -0.100", "O 0.010 -1.564 -2.326", "O 0.633 -3.717 -1.040", "O -2.414 2.520 -0.770", "O -4.263 0.531 -1.097", "H 0.042 -0.891 2.874", "H 1.294 -2.693 1.682", "H 2.185 -1.756 3.802", "H 3.990 0.438 2.041", "H 2.431 0.296 -1.975", "H 3.087 -1.961 -1.119", "H 4.768 -0.121 -1.217", "H 0.755 2.630 2.454", "H 0.749 2.519 -0.040", "H 2.696 3.516 1.159", "H -2.017 1.716 0.782", "H -1.216 1.474 2.096", "H 0.917 -3.456 -0.146", "H -3.102 -0.499 -1.403", "H -0.899 0.049 0.541", "H 0.227 -2.420 -1.819", "H -0.131 -4.299 -0.898", "H -1.772 2.077 -1.377", "H -2.395 3.466 -0.976", "H -3.756 1.365 -0.945", "H -4.692 0.334 -0.250"], "saddle 1": ["Ge 1.223 1.015 -1.898", "Si 0.351 -1.100 -1.211", "Ge 0.148 -2.729 -2.945", "Ge -2.092 0.053 -2.945", "O -2.804 -0.486 1.905", "O 1.119 0.898 3.933", "P 0.605 0.151 2.667", "O 0.343 1.217 1.543", "O -0.611 -0.651 3.012", "O 1.821 -0.701 2.183", "O -2.013 1.349 0.298", "O 3.305 2.252 3.736", "O 1.570 -1.747 -0.145", "H 2.653 1.220 -1.324", "H 1.348 1.082 -3.436", "H 0.379 2.222 -1.444", "H -0.747 -1.083 -0.227", "H 1.345 -3.714 -2.896", "H -1.138 -3.570 -2.795", "H 0.137 -2.091 -4.349", "H -1.663 0.559 -4.389", "H -3.203 1.177 -2.697", "H -3.106 -1.071 -3.436", "H -2.632 0.244 1.211", "H -2.999 -1.309 1.421", "H 1.986 1.430 3.837", "H -0.563 1.287 1.122", "H -1.860 -0.599 2.399", "H 3.270 2.868 2.985", "H -1.936 1.022 -0.628", "H -2.475 2.202 0.248", "H 4.058 1.670 3.543", "H 2.441 -1.935 -0.531", "H 1.740 -1.133 1.254"], "intermediate 1": ["Ge 0.119 3.107 -2.240", "Si -1.250 2.444 -0.390", "Ge -3.082 1.067 -1.080", "Ge -1.147 -2.562 -0.197", "O -1.099 -0.135 2.482", "O 0.784 -0.481 -1.627", "P 2.188 -0.316 -0.973", "O 2.886 -1.585 -0.618", "O 3.073 0.440 -2.044", "O 2.039 0.628 0.271", "O 1.992 -2.869 1.401", "O -0.249 1.647 0.697", "O 1.559 -0.814 2.762", "H 0.039 2.086 -3.391", "H 1.596 3.226 -1.806", "H -0.337 4.478 -2.780", "H -1.795 3.658 0.282", "H -4.141 1.953 -1.773", "H -2.631 -0.014 -2.080", "H -3.751 0.371 0.123", "H -2.117 -2.120 0.996", "H -2.179 -3.568 -0.862", "H -0.395 -3.689 0.673", "H -1.562 -0.856 2.005", "H -1.682 0.122 3.214", "H 0.121 -1.159 -1.156", "H 2.379 -2.420 0.558", "H 2.763 1.332 -2.286", "H 1.116 -3.245 1.130", "H 1.776 -2.051 2.042", "H 1.126 1.080 0.400", "H -0.645 1.038 1.380", "H 1.917 -0.177 2.115", "H 0.590 -0.619 2.770"], "saddle 2": ["Ge 1.798 -1.455 2.322", "Si -0.240 -0.214 2.500", "Ge 0.176 1.916 3.518", "Ge -2.697 2.378 0.291", "O 2.317 -1.721 -3.164", "O 0.754 0.616 -0.887", "P 0.196 0.881 -2.316", "O -1.170 0.132 -2.465", "O -0.159 2.409 -2.492", "O 1.218 0.538 -3.350", "O -1.331 -1.883 -0.861", "O 1.105 -2.985 -1.387", "O -0.857 -0.009 0.971", "H 1.561 -2.836 1.668", "H 2.436 -1.699 3.707", "H 2.824 -0.698 1.452", "H -1.203 -0.976 3.345", "H 1.014 2.805 2.573", "H 0.971 1.747 4.832", "H -1.123 2.681 3.853", "H -2.075 3.278 -0.867", "H -4.130 2.163 -0.330", "H -3.012 3.527 1.323", "H 1.809 -2.245 -2.388", "H 1.888 -0.773 -3.252", "H 0.097 0.385 -0.121", "H -1.289 -0.714 -1.910", "H -0.861 2.742 -1.886", "H -1.264 -1.315 -0.044", "H -2.143 -2.407 -0.783", "H 0.206 -2.614 -1.189", "H 3.245 -1.605 -2.892", "H 1.582 -2.960 -0.541", "H -1.641 0.910 0.771"], "the products' complex": ["Ge 0.595 3.163 0.674", "Si 0.303 1.708 -1.203", "Ge 2.242 1.587 -2.592", "Ge -3.689 0.434 -0.340", "O -0.913 -0.435 1.754", "O -0.509 -2.247 -1.574", "P -0.572 -3.339 -0.435", "O 0.883 -3.496 0.148", "O -1.495 -2.783 0.715", "O -1.089 -4.623 -0.947", "O 2.205 -1.258 0.445", "O 0.073 0.149 -0.613", "O 1.496 -0.159 2.902", "H -0.651 3.152 1.584", "H 0.854 4.614 0.218", "H 1.804 2.694 1.512", "H -0.882 2.120 -2.002", "H 2.039 0.573 -3.737", "H 2.555 2.965 -3.209", "H 3.458 1.137 -1.757", "H -2.826 1.610 0.148", "H -5.038 0.973 -0.850", "H -3.938 -0.537 0.827", "H -1.631 0.055 2.182", "H -0.093 -0.316 2.308", "H -0.281 -1.313 -1.286", "H 3.057 -1.200 -0.015", "H -1.249 -1.905 1.143", "H 1.932 -0.532 2.103", "H 1.424 -2.651 0.275", "H 1.587 -0.668 -0.044", "H -0.398 0.041 0.264", "H -2.967 -0.300 -1.479", "H 1.715 0.787 2.880"]}, "run_times": ["search by a learned potential (OrbMol-v2) plus a model of solvation (34 atoms): 792 s on 32 vCPUs (Intel Xeon).", "convergence of saddles, with the descents to their ends, by B3LYP-D4 in C-PCM water, in PySCF, 6 runs (34 atoms): 1,178 to 4,268 s each on 16 vCPUs (AMD EPYC, Intel Xeon).", "relaxation of the lowest candidates by B3LYP-D4 in C-PCM water, in PySCF, 3 runs (34 atoms): 1,252 to 1,384 s each on 16 vCPUs (AMD EPYC).", "vibrations by B3LYP-D4 in C-PCM water, in PySCF, 5 runs (34 atoms): 2,458 to 2,989 s each on 32 vCPUs (AMD EPYC, Intel Xeon).", "def2-TZVPD single points in PySCF, in four functionals in SMD water, and in ωB97M-V also in C-PCM and a vacuum, 9 runs (34 atoms): 1,162 to 1,817 s each on 8 vCPUs (AMD EPYC, Intel Xeon).", "search by a learned potential (OrbMol-v2) plus a model of solvation, 3 runs (12 to 20 atoms): 19 to 636 s each on 16 vCPUs (AMD EPYC, Intel Xeon).", "relaxation of the lowest candidates by B3LYP-D4 in C-PCM water, in PySCF, 4 runs (3 to 14 atoms): 17 to 132 s each on 4 vCPUs (AMD EPYC).", "vibrations by B3LYP-D4 in C-PCM water, in PySCF, 2 runs (14 to 20 atoms): 179 to 343 s each on 16 vCPUs (AMD EPYC).", "relaxation of the lowest candidates by B3LYP-D4 in C-PCM water, in PySCF (20 atoms): 182 s on 8 vCPUs (AMD EPYC).", "search by a learned potential (OrbMol-v2) plus a model of solvation, 2 runs (3 to 5 atoms): 10 to 15 s each on 4 vCPUs (AMD EPYC).", "vibrations by B3LYP-D4 in C-PCM water, in PySCF, 3 runs (3 to 12 atoms): 7 to 295 s each on 4 vCPUs (AMD EPYC).", "def2-TZVPD single points in PySCF, in four functionals in SMD water, and in ωB97M-V also in C-PCM and a vacuum, 5 runs (3 to 20 atoms): 18 to 464 s each on 4 vCPUs (AMD EPYC, Intel Xeon)."]}